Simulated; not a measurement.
{"series": "Loss of X from Zr(OH)2X2 as a radical, in the gas", "what_changes": "the ligand X", "about": "These values are gathered from the members' own records, and the series may have further members that aren't given here. A pair of members is compared in the methods that have both. The methods disagree on it if two put it in opposite orders, each by more than any stated margin, and it's otherwise too close to tell if one is within that margin. Signs are counted likewise. A percentage is null where the mean size is within the margin. Agreement between methods doesn't show that they're right.", "quantities": [{"quantity": "the reaction's enthalpy at 298 K, in kJ/mol", "methods_and_checks": ["Single points, in Gaussian bases, on PBE0-D3(BJ) structures, with shared vibrational and spin–orbit terms. CCSD(T) is in a triple-zeta basis, with MP2's correction to quadruple zeta. A member may never have been made. The check that follows covers only the members that are marked as within it. On 30 measured transition metals' bond enthalpies (nearly all to F, Cl or methyl, and none of them to Zr or Hf), ωB97M-V is off by a mean of 18 kJ/mol (4.8%), and passes the marks that were set beforehand."], "members": [{"member": "ZrF2(OH)2 (X = F)", "ωB97M-V": 649.9, "PBE0-D3(BJ)": 635.1, "r²SCAN-D4": 646.7, "ωB97M(2)": 645.0, "CCSD(T)": 646.4}, {"member": "ZrCl2(OH)2 (X = Cl)", "ωB97M-V": 490.6, "PBE0-D3(BJ)": 486.4, "r²SCAN-D4": 492.4, "ωB97M(2)": 486.9, "CCSD(T)": 483.5}, {"member": "Zr(NMe2)2(OH)2 (X = NMe2, dimethylamido)", "ωB97M-V": 352.7, "PBE0-D3(BJ)": 338.5, "r²SCAN-D4": 327.4, "ωB97M(2)": 355.4, "CCSD(T)": 357.2}], "agreement": {"margin": 4.0, "all methods": {"on_each_member's_sign": {"agree": 3, "disagree": 0}, "on_each_pair's_order": {"agree": 3, "disagree": 0}}, "PBE0-D3(BJ) against ωB97M-V": {"on_each_member's_sign": {"agree": 3, "disagree": 0}, "on_each_pair's_order": {"agree": 3, "disagree": 0}, "mean_difference": -11.1, "mean_absolute_difference_as_percent_of_the_mean_size": 2.2, "mean_absolute_difference_in_changes_between_members_as_percent_of_their_mean_size": 3.6}, "r²SCAN-D4 against ωB97M-V": {"on_each_member's_sign": {"agree": 3, "disagree": 0}, "on_each_pair's_order": {"agree": 3, "disagree": 0}, "mean_difference": -8.9, "mean_absolute_difference_as_percent_of_the_mean_size": 2.0, "mean_absolute_difference_in_changes_between_members_as_percent_of_their_mean_size": 9.1}, "ωB97M(2) against ωB97M-V": {"on_each_member's_sign": {"agree": 3, "disagree": 0}, "on_each_pair's_order": {"agree": 3, "disagree": 0}, "mean_difference": -1.97, "mean_absolute_difference_as_percent_of_the_mean_size": 0.8, "mean_absolute_difference_in_changes_between_members_as_percent_of_their_mean_size": 2.6}, "CCSD(T) against ωB97M-V": {"on_each_member's_sign": {"agree": 3, "disagree": 0}, "on_each_pair's_order": {"agree": 3, "disagree": 0}, "mean_difference": -2.03, "mean_absolute_difference_as_percent_of_the_mean_size": 1.0, "mean_absolute_difference_in_changes_between_members_as_percent_of_their_mean_size": 3.9}}}, {"quantity": "the length of the bond that breaks, in Å", "methods_and_checks": ["Relaxed in PBE0-D3(BJ), in the DFT code. On 33 measured gas-phase bond lengths, PBE0-D3(BJ) is off by a mean of 0.009 Å (0.5%), and passes the marks that were set beforehand."], "members": [{"member": "ZrF2(OH)2 (X = F)", "PBE0-D3(BJ)": 1.909}, {"member": "ZrCl2(OH)2 (X = Cl)", "PBE0-D3(BJ)": 2.359}, {"member": "Zr(NMe2)2(OH)2 (X = NMe2, dimethylamido)", "PBE0-D3(BJ)": 2.044}]}]}